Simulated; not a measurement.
{"step": "SiHF3* → SiF3* + H*", "face": "δ-Ni₂Si(100)", "about": "Part of a network of reactions for the thermal atomic layer deposition of Ni2Si on itself. The slab was cut from the crystal at rev-vdW-DF2's lattice (a = 5.016, b = 3.715, c = 7.040 Å), and is 6.9 Å thick, with its lowest 44% of atoms held and Ni outermost. In rev-vdW-DF2 it had the lowest surface energy, by only 1 to 3%, of 57 endings of 9 low-index faces that aren't polar, each in its smallest cell, at chemical potentials midway between those of the film's equilibria with its two neighbouring solids. In rev-vdW-DF2's tests of this slab with Cl, CO and an adatom, a finer k-mesh than the energies' moved an energy of adsorption by up to 0.007 eV (0.5%), a wider cell (where the site was the same) by 0.009 eV (0.7%), and more held layers by 0.07 eV (5.0%), where the percentages are of those energies' mean size. The film is taken to be this form of the crystal, though it may grow in another, or be amorphous.", "method": "Plane-wave PAW DFT in our DFT code. rev-vdW-DF2 made the structures and vibrations, from starts that learned potentials proposed, and r²SCAN+rVV10, optB88-vdW and RPBE are single points on those structures. optB88-vdW is close kin to rev-vdW-DF2, so their agreement shows little, and RPBE has no dispersion, so it binds large fragments too weakly. A star marks what is adsorbed. Each fragment is alone in its cell on a clean face, where a film that grows is crowded and rough. Energies are electronic, with no zero-point energy unless they say so. The slab is Ni48Si24, with its lowest 32 atoms held, in a cell of 1.05 nm² by 22.5 Å, with a dipole correction. Its k-mesh is 2×2 shifted for structures and 3×3 for energies, which are extrapolated from a Gaussian smearing of 0.2 eV. Each energy had a search for lower electronic states. rev-vdW-DF2's also tested for a magnet, and the other methods have spin only where it found one. Wavenumbers are with the slab held still, so by the reduced mass the stretch of a bond to one of its atoms is too low, by up to about half where that atom is much the lighter. Reactants and products are each at their lowest found, and apart, from runs that aren't among those timed here. For a metal complex that any cycle doses, a whole silane, H2, O2, O3 and N2O, that is only among the forms in which it lands from the gas. Free molecules and solids were relaxed in rev-vdW-DF2 too, in cells and meshes of their own, and each method has one cutoff for them and the slab. Atoms count as bonded within 1.22 times the sum of their covalent radii plus 0.1 Å, and hollows of different stacking aren't told apart.", "search": "The learned potential PET-MAD began 18 scans and 40 guesses with the bonds half made, and refined the lowest, which it also tried at 24 other places. Another learned potential climbed from 32 copies of the lowest tops. DFT tried 3 of the lowest paths, and a lower one may exist. Moves between sites and conformers are taken to be faster than the step. One calculator jumped between all these structures, which is the likely cause of any warning on its trajectory's energy.", "known_errors": ["Against 15 barriers of small molecules on Ru, Rh, Ir and NiAl, derived from measurements (three are those of functionals that match molecular beams, one of them RPBE), the mean absolute error was 0.41 eV (46% of the mean size) in rev-vdW-DF2, 0.50 (55%) in r²SCAN+rVV10, 0.35 (39%) in optB88-vdW and 0.16 (18%) in RPBE. On average rev-vdW-DF2 put the 7 from the gas 0.56 eV (77%) too low, the 5 splittings on the surface 0.29 eV (31%) too low and the 3 recombinations 0.28 eV (22%) too high. In rev-vdW-DF2, 29 differences between them of over 0.2 eV (0.87 on average) were 58% off, and 86% had the right sign. So rev-vdW-DF2 missed our pass mark (0.2 eV and 25%, with differences under 50% off and 85% right in sign). RPBE met it. Trends between faces are barely tested. No measured case had a halogen, a precursor or a large ligand, or was on Mo or a silicide.", "A random 162 steps were searched again on PET-MAD alone, about three times as hard and from another seed. In rev-vdW-DF2 its top was over 0.1 eV lower (about 14% of a typical barrier) in 24, and that much higher in 11. Only 10 of the lower ones were converged saddles that lead to the products, and those were at most 0.5 eV lower.", "As a test of the program alone, VASP made r²SCAN+rVV10 single points on the same structures for 1099 steps of smaller fragments without spin. Its barriers differed from our DFT code's by a mean 0.004 eV (0.6% of their mean size), and by at most 0.03."], "outcome": "The top is a saddle that was converged on DFT's forces, with a negative curvature along its mode. DFT relaxations from its two sides gave the structures before and after it. Those could stop at 0.05 eV/Å, so either may be a shelf and no true minimum.", "top_above_the_reactants_eV": {"rev-vdW-DF2": 0.1, "r²SCAN+rVV10": 0.16, "optB88-vdW": 0.1, "RPBE": 0.0, "range": "0.16 eV, of values near zero (0.06 eV without RPBE)"}, "top_above_the_free_molecule_eV": {"rev-vdW-DF2": -0.94, "r²SCAN+rVV10": -1.2, "optB88-vdW": -0.89, "RPBE": -0.42, "range": "0.78 eV, 90% of their mean size (0.31 eV without RPBE)", "signs": "agree"}, "reaction_energy_eV": {"rev-vdW-DF2": -0.08, "r²SCAN+rVV10": -0.01, "optB88-vdW": -0.09, "RPBE": -0.11, "range": "0.10 eV, of values near zero (0.08 eV without RPBE)", "signs": "too near zero to tell"}, "rates": {"about": "By transition-state theory, at kT/h over the highest in free energy of the top and the two sides, with no tunnelling, diffusion or count of equivalent paths. Where two fragments meet, a constant is per site, and is to be multiplied by both coverages. The adsorbate's atoms vibrate harmonically on a rigid slab, with imaginary modes and those under 50 cm⁻¹ raised to that, which understates the entropy of what is loosely bound.", "°C": [200, 300, 400], "forward": {"rev-vdW-DF2_zero_point_change_to_the_top_eV": -0.05, "rev-vdW-DF2_prefactor_over_the_top_at_300_°C_per_s": "2.0e+13", "log10_rate_constant_per_s": {"rev-vdW-DF2": [12.7, 12.9, 13.0], "r²SCAN+rVV10": [12.1, 12.3, 12.5], "optB88-vdW": [12.7, 12.9, 13.0], "RPBE": [13.0, 13.1, 13.1], "range": [0.9, 0.8, 0.6], "range_without_RPBE": [0.6, 0.6, 0.5]}}, "backward": {"rev-vdW-DF2_zero_point_change_to_the_top_eV": -0.02, "rev-vdW-DF2_prefactor_over_the_top_at_300_°C_per_s": "1.4e+13", "log10_rate_constant_per_s": {"rev-vdW-DF2": [11.4, 11.7, 12.0], "r²SCAN+rVV10": [11.5, 11.9, 12.1], "optB88-vdW": [11.3, 11.6, 11.9], "RPBE": [11.4, 11.7, 11.9], "range": [0.2, 0.3, 0.2], "range_without_RPBE": [0.2, 0.3, 0.2]}}, "from_the_gas": {"about": "Of an ideal gas that is trapped at every collision, and then either leaves or takes this step, on 15 sites a nm².", "collisions_per_site_and_s_at_10_Pa": [8700.0, 7900.0, 7300.0], "log10_chance_per_collision": {"rev-vdW-DF2": [0.0, 0.0, 0.0], "r²SCAN+rVV10": [0.0, 0.0, 0.0], "optB88-vdW": [0.0, 0.0, 0.0], "RPBE": [-0.1, -0.2, -0.4], "range": [0.1, 0.2, 0.4], "range_without_RPBE": [0.0, 0.0, 0.0]}}}, "in_rev-vdW-DF2": {"apart": {"SiHF3*": "Si to 1 Ni; H to 1 Ni; F to 1 Ni", "SiF3*": "Si to 1 Ni; F to 1 Ni", "H*": "H to 2 Ni"}, "along_the_path": {"before": {"eV_against_the_top_on_the_structures_mesh": -0.02, "parting_Si2–H3_Å": 1.89, "bonded": "Si to 1 Ni; H to 1 Ni"}, "top": {"eV_against_the_top_on_the_structures_mesh": 0.0, "parting_Si2–H3_Å": 2.21, "bonded": "Si to 1 Ni; H to 1 Ni"}, "after": {"eV_against_the_top_on_the_structures_mesh": -0.01, "parting_Si2–H3_Å": 2.51, "bonded": "Si to 1 Ni; H to 1 Ni and 1 Si"}}, "at_the_top": {"bonds_to_the_slab_Å": {"Si2–Ni(s)": [2.21], "H3–Ni(s)": [1.51]}, "own_bonds_Å": {"F1–Si2": 1.62, "Si2–F4": 1.6, "Si2–F5": 1.6}, "bader_charge_e": -0.16, "bader_charges_e": {"F1": -0.86, "Si2": 2.58, "H3": -0.17, "F4": -0.85, "F5": -0.85}, "work_function_eV": {"clean": 4.95, "with_it": 5.74}, "d_band_centre_of_the_bonded_atoms_when_clean_eV": -1.33, "largest_move_of_a_slab_atom_Å": 0.1, "wavenumbers_cm-1": "257i 22 35 42 155 160 173 298 306 427 428 764 839 877 1817", "structure_Å": "F1 0.00 0.00 2.18; Si2 -1.10 -1.18 2.08; H3 -2.52 -2.59 1.12; F4 -0.41 -2.40 2.87; F5 -2.29 -0.66 3.01; Ni(s) -1.78 -1.79 0.07"}}, "doubts": ["Some of these results are doubtful; see the notes after them."], "notes_on_the_results": {"doubts": ["On PET-MAD the molecule broke as it landed in 14 of 56 tries, so it probably also has a faster way to split than this one."]}, "run_times": ["a search for a fragment's poses with the learned potential PET-MAD (77 atoms): 440 s on 16 vCPUs (AMD EPYC).", "a search for a step's saddles with the learned potential PET-MAD (77 atoms): 1,065 s on 16 vCPUs (AMD EPYC).", "rev-vdW-DF2 search for a saddle and its ends in our DFT code, with the learned potential PET-MAD choosing the steps, 2 runs (77 atoms): 178 to 639 s each on 16 vCPUs (AMD EPYC).", "rev-vdW-DF2 relaxation of a slab in our DFT code (72 atoms): 23 s on 16 vCPUs (AMD EPYC).", "rev-vdW-DF2 single point on a slab in our DFT code, with a search for lower electronic states, 3 runs (72 to 77 atoms): 21 to 260 s each on 16 vCPUs (AMD EPYC).", "r²SCAN+rVV10 single point on a slab in our DFT code, with a search for lower electronic states, 2 runs (72 to 77 atoms): 89 to 238 s each on 16 vCPUs (AMD EPYC, Intel Xeon).", "optB88-vdW single point on a slab in our DFT code, with a search for lower electronic states, 2 runs (72 to 77 atoms): 32 to 52 s each on 16 vCPUs (AMD EPYC, Intel Xeon).", "RPBE single point on a slab in our DFT code, with a search for lower electronic states, 2 runs (72 to 77 atoms): 26 to 34 s each on 16 vCPUs (AMD EPYC).", "searches for saddles and their ends with a learned potential, and not DFT (77 atoms): 8 s on one shared H100.", "rev-vdW-DF2 force constants of an adsorbate by finite differences in our DFT code (77 atoms): 533 s on 16 vCPUs (Intel Xeon)."]}